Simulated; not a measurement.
{"property": "capture of carriers at a defect's level", "host": "monoclinic HfO₂", "formula": "HfO2", "space_group": "P2_1/c", "defect": "Lu on a site of Hf next to Zr on a site of Hf", "symbol": "Lu_Hf–Zr_Hf", "level": "(0/-1)", "series": ["Capture at the levels of Lu_Hf–Zr_Hf in monoclinic HfO₂", "Capture at the (0/-1) level of Lu_Hf in monoclinic HfO₂, alone and with a neighbouring defect", "Capture at the (0/-1) level of Zr_Hf in monoclinic HfO₂, alone and with a neighbouring defect"], "method": "Every value is calculated by DFT, and not measured, in our plane-wave PAW DFT code. Each is under its method's name: the screened hybrid HSE06; DD-r²SCAN, which is r²SCAN with a share of 1/ε∞ = 0.22 of unscreened exact exchange; the middle-range hybrid HISS; or plain r²SCAN, whose gap is too narrow. The cell has 144 sites, on r²SCAN's lattice, with one mean-value k-point and smooth cutoffs centred on 510 eV (HSE06 and HISS) and 540 eV (DD-r²SCAN and r²SCAN). Each charge's start came from a search of many sites, shapes and spins in r²SCAN and HSE06, on an earlier build. HSE06 relaxed those starts. To find two states that a downhill path joins, one charge's structure is then given the other charge and relaxed. Each method relaxed both states at those spins, and followed each along the line through the minima, with closed shells kept unpolarised. Lower electronic states were searched for at both minima's structures, and not at the other points. The points take a looser SCF tolerance than the default, which moved a test's energy by under 0.2 meV. Where the carrier leaves its orbital on the defect, the difference of the two curves is extended as a straight line. Levels have Kumagai and Oba's correction (Phys. Rev. B 89, 195205), and count from that method's own band edges. The ions beyond the cell are added, as a second vibration that a point charge displaces, to the relaxation energies, Huang–Rhys factors, light, barriers and cross-sections. Cross-sections follow Alkauskas, Yan and Van de Walle (Phys. Rev. B 90, 075202), on each method's anharmonic curves. All take HSE06's electron–phonon coupling with the bands within 26 meV of the edge, uncorrected for the cell's charge, and a point charge's Sommerfeld factor at HSE06's harmonic mean mass. That analysis is by our own code. There is no spin–orbit coupling, dispersion term, vibrational entropy or narrowing of the gap by vibrations.", "lab_check": {"result": "This kind missed most of the marks that were set before it was compared with measurements. Only its levels passed. The figures are HSE06's, mostly for Si, Ge and GaN, and no gate oxide or silicon nitride was checked.", "levels": "Passed in HSE06 and DD-r²SCAN, and missed in the other two. 55 of 57 were found, and missed by 0.13 eV on average (10% of the gap), and by up to 0.67. DD-r²SCAN's missed by 0.13, HISS's by 0.18 and r²SCAN's by 0.28. Differences within a host missed by 0.14 eV, which is 90% of their mean size, though those over 0.2 eV had the right sign in 93% of pairs. The only three in oxides (Ga₂O₃ and ZnO) were all about 0.4 eV too shallow (34 to 71% of their depth). HSE06's gaps of GaN and AlN are 8% too narrow, and the other hybrids' 5 to 16% too wide. Oxides' gaps may be further off.", "relaxation_energies": "Missed. 20 were too large by 0.17 eV on average (53% of the measured mean), as an offset and not a factor, and the other hybrids' were larger still. In GaN about 0.07 eV of that comes from how the measured ones are defined. Changes within a host were good to 28%, and those over 0.1 eV had the right sign in 96% of pairs. Ten phonon energies were 37% too low, largely as they leave out the ions beyond the cell.", "light": "Missed. All 16 energies were too low, by 0.45 eV on average (17%; DD-r²SCAN's missed by 12% and HISS's by 11%) and by up to 1.3 in ZnO, though changes over 0.2 eV within a host all had the right sign. Ten widths in GaN were within 11% on average, but their order was unreliable.", "cross_sections": "Missed badly. 30 of 44 got a value. The 16 that release under three times their relaxation energy were off by a median factor of 10, and by up to 10⁵. The other 14 were off by a median factor of about 6,000, and by up to 10¹⁰ or more, nearly all too low, as were all 7 at attractive centres.", "barriers": "Missed. The cross-sections' own had a value for only 11, which missed by 0.02 eV on average, or as much as their size. Of the 16 classical barriers on the curves, 8 were under 0.1 eV, and the rest were 0.12 to 2.3 eV. So a high barrier or a small cross-section here doesn't show that the real capture is slow."}, "known_error": "A random sample, of 69 levels of 25 defects, was repeated in HSE06 in a cell about twice as large, at one k-point. In gaps over 2 eV the levels moved by 0.3% of the gap on average, the relaxation energies by 1.5% of their mean and the barriers by 5% of theirs. In narrower gaps those were 1.3%, 7% and 27%, the last mostly in a few cases. Cross-sections typically moved under twofold, but at worst by over 10⁵ (in Ge). By the later, fuller set of those repeats, about one in nine distances between the minima, and one in seven Huang–Rhys factors, moved by 10% or more. Searching 26 crossings in all coordinates changed their barriers by about 20% of their mean, and lowered 5 by over 0.1 eV. In a small cell, VASP's HSE06 repeated 172 sums of the two relaxation energies to 0.3% of their mean in the wider gaps, and to 0.5% in the narrower. In one more it ended in another electronic state, and was 55% higher. A barrier that rests on an extended curve is rough. Searching 61 defects again, with three times the random moves, found a lower state at 7 of their 183 stable charges (4%).", "definitions": "Q is the mass-weighted distance along the straight line from the higher charge's minimum (x = 0) to the lower's (x = 1). A charge's relaxation energy is its energy at the other's structure above its own minimum. Its phonon energy is from the cell's curvature along Q about that minimum, and its Huang–Rhys factor counts the phonons in its relaxation. A barrier on the curves is the least classical energy at which the two states meet, with the carrier at its band's edge. Tunnelling or a crossing off the line can make a real activation energy far lower, and a repulsive centre's field adds to it. Marcus's is (released − λ)²/4λ, for the mean relaxation energy λ, where the two are within twofold. A capture is inverted if it releases more than the final charge's relaxation energy. Light's energies are vertical ones, between the level and that band's edge. They're given where they lie in the gap and both charges keep the carrier on the defect, and don't show that it glows. A width is at half height, for a Gaussian. It takes one vibration along the line for all those in the cell, and so is narrower than they would give wherever soft and stiff ones both take part. A cross-section is for direct capture by many phonons alone, into one final structure, and is the coefficient over √(3kT/m), with the density-of-states mass. It leaves out capture through excited or hydrogen-like states, other vibrations, Auger capture and light, so a real one can be far larger. The carrier is taken to be in its band, though many oxides trap holes by themselves. A host's atom between the sites, with an empty site beside it, has sometimes just swung aside by about 1 Å, with its bonds whole. A small v is a vacancy.", "notes_with_values_in_HSE06_unless_they_name_another_method": ["In this host HSE06 traps a hole with no defect, about 0.11 eV from its band's edge. So a defect binds one only by as much as its level is deeper than that.", "Some of these results are doubtful; see the notes after them."], "band_gap_eV": {"HSE06": 5.72, "DD-r²SCAN": 6.58, "HISS": 6.58, "r²SCAN": 4.59}, "level_above_valence_band_eV": {"HSE06": 0.5, "DD-r²SCAN": 0.99, "HISS": 1.02}, "distance_between_the_minima_u½Å": {"HSE06": 3.15, "DD-r²SCAN": 3.32, "HISS": 3.44}, "longest_move_of_an_atom_Å": {"HSE06": 0.16, "DD-r²SCAN": 0.16, "HISS": 0.17}, "part_of_each_relaxation_energy_from_ions_beyond_the_cell_eV": 0.28, "states": [{"charge": 0, "net_spin_μB": 1, "structure_in_HSE06": "One Lu lies on a 7-fold site of Hf, with 7 O at 2.14 to 2.32 Å. One Zr lies on a 7-fold site of Hf, with 7 O at 2.01 to 2.26 Å. Those two atoms are 3.44 Å apart.", "relaxation_is_a_rough_one_from_an_extended_curve_in": "HSE06, DD-r²SCAN and HISS", "relaxation_energy_eV": {"HSE06": 0.97, "DD-r²SCAN": 1.04, "HISS": 1.31}, "phonon_energy_meV": {"HSE06": 25, "DD-r²SCAN": 27, "HISS": 27}, "Huang_Rhys_factor": {"HSE06": 31.0, "DD-r²SCAN": 32.0, "HISS": 41.0}}, {"charge": -1, "net_spin_μB": 0, "structure_in_HSE06": "One Lu lies on a 7-fold site of Hf, with 7 O at 2.14 to 2.33 Å. One Zr lies on a 7-fold site of Hf, with 7 O at 2.00 to 2.27 Å. Those two atoms are 3.42 Å apart.", "relaxation_energy_eV": {"HSE06": 1.23, "DD-r²SCAN": 1.33, "HISS": 1.43}, "phonon_energy_meV": {"HSE06": 29, "DD-r²SCAN": 29, "HISS": 30}, "Huang_Rhys_factor": {"HSE06": 36.0, "DD-r²SCAN": 39.0, "HISS": 42.0}}], "electron_capture": {"reaction": "Lu_Hf–Zr_Hf(0) + e⁻ → Lu_Hf–Zr_Hf(-1)", "centre": "neutral", "energy_released_eV": {"HSE06": 5.22, "DD-r²SCAN": 5.59, "HISS": 5.55}, "barrier_on_the_curves_eV": {"HSE06": "over 2.5", "DD-r²SCAN": "over 2.5", "HISS": "over 2.5"}, "Marcus's_barrier_eV": {"HSE06": "over 2.5", "DD-r²SCAN": "over 2.5", "HISS": "over 2.5"}, "emitted_light_eV": {"HSE06": 3.99, "DD-r²SCAN": 4.26, "HISS": 4.13}, "its_width_at_0_K_eV": {"HSE06": 0.53, "DD-r²SCAN": 0.54, "HISS": 0.55}, "doubts_on_the_cross_section": "In HSE06 the capture releases over three times its relaxation energy, where one vibration gives far too little, and other routes usually take over. The coupling along the line is very weak, as it is where symmetry forbids it, so other vibrations, or a band just past the edge, may carry the capture.", "direct_multiphonon_cross_section_at_300_K_cm²": {"HSE06": "under 1e-24", "DD-r²SCAN": "under 1e-24", "HISS": "under 1e-24"}, "in_HSE06": {"coupling_eV_per_u½Å": 0.0019, "coupling_taken_at": "Lu_Hf–Zr_Hf(0)", "Sommerfeld_factor_at_300_K": 1.0}}, "hole_capture": {"reaction": "Lu_Hf–Zr_Hf(-1) + h⁺ → Lu_Hf–Zr_Hf(0)", "centre": "attractive", "energy_released_eV": {"HSE06": 0.5, "DD-r²SCAN": 0.99, "HISS": 1.02}, "barrier_rests_on_an_extended_curve_in": "HSE06, DD-r²SCAN and HISS", "barrier_on_the_curves_eV": {"HSE06": 0.06, "DD-r²SCAN": 0.0, "HISS": 0.02}, "Marcus's_barrier_eV": {"HSE06": 0.08, "DD-r²SCAN": 0.01, "HISS": 0.02}, "absorbed_light_that_frees_the_carrier_eV": {"HSE06": 1.73, "DD-r²SCAN": 2.32, "HISS": 2.45}, "doubts_on_the_cross_section": "A value over 1.4e-14 cm² passes what s-wave scattering allows at 300 K, so it only shows that the capture is very fast.", "direct_multiphonon_cross_section_at_300_K_cm²": {"HSE06": 2.3e-13, "DD-r²SCAN": 2.8e-12, "HISS": 1.3e-12}, "its_range_among_the_hybrids_in_decades": 1.1, "in_HSE06": {"coupling_eV_per_u½Å": 0.065, "coupling_taken_at": "Lu_Hf–Zr_Hf(0)", "Sommerfeld_factor_at_300_K": 15.0, "coefficient_at_300_K_cm³_per_s": 1.5e-06, "cross_section_cm²": {"150 K": 2.5e-13, "450 K": 2.2e-13}, "its_activation_energy_near_300_K_eV": 0.0}}, "agreement_between_methods": {"the_level_lies": {"in the gap's lower half": "HSE06, DD-r²SCAN and HISS"}, "the_lower_barrier_on_the_curves_is": {"the hole's": "HSE06, DD-r²SCAN and HISS"}, "the_electron's_capture_is": {"inverted": "HSE06, DD-r²SCAN and HISS"}, "the_hole's_capture_is": {"not inverted": "HSE06, DD-r²SCAN and HISS"}, "range_of_λ_among_the_hybrids_as_percent_of_its_mean": 22}, "atoms_in_HSE06": {"orbital_that_takes_the_carrier": "By Löwdin's projections at x = 0.5 and one k-point, which can make like atoms differ, it has 54% on O10 (mostly p), 9% on O13 (mostly p) and 7% on O14 (mostly p), and 7% on the half of the atoms that is furthest from the defect.", "bonds_and_near_distances_that_change_most_Å_from_0_to_-1": ["Hf1–O10 2.219 → 2.080", "Hf2–O10 2.115 → 1.994", "Hf2–O15 2.169 → 2.267", "O10–Lu1 2.239 → 2.143", "Hf2–O16 2.080 → 2.172", "O8–Lu1 2.225 → 2.308"], "columns": "atom | place at x = 0, in Å from the defect's middle | move to x = 1, in Å | moments at x = 0 and 1, in μB | Bader charges likewise", "nearest_atoms": ["Lu1 | 0.18 -1.12 -1.29 | 0.06 0.07 -0.03 | 0.01 0.00 | 2.24 2.23", "Zr1 | -0.18 1.12 1.29 | 0.01 0.00 -0.01 | 0.00 0.00 | 2.72 2.72", "O1 | 1.03 -0.33 0.62 | -0.01 -0.03 0.04 | 0.02 0.00 | -1.34 -1.35", "O2 | 1.53 2.25 1.60 | 0.01 -0.01 -0.02 | 0.00 0.00 | -1.35 -1.36", "O3 | 2.07 -2.08 -1.04 | -0.01 -0.05 0.04 | 0.03 0.00 | -1.36 -1.36", "O4 | 0.56 0.49 3.21 | -0.01 0.02 0.01 | 0.00 0.00 | -1.35 -1.36", "O5 | -0.82 2.62 -0.13 | 0.00 0.01 0.00 | 0.00 0.00 | -1.41 -1.41", "O6 | -1.76 0.00 2.30 | 0.00 0.00 0.00 | 0.00 0.00 | -1.40 -1.41", "O7 | -0.47 -2.58 -2.79 | 0.02 0.02 0.00 | 0.00 0.00 | -1.41 -1.41", "O8 | -0.91 -2.64 -0.09 | 0.01 0.01 -0.01 | 0.00 0.00 | -1.41 -1.41", "O9 | -1.39 0.13 -0.29 | 0.01 0.01 0.00 | 0.00 0.00 | -1.41 -1.41", "O10 | 1.51 0.52 -2.05 | -0.06 0.04 -0.02 | 0.74 0.00 | -0.86 -1.36", "O11 | -1.28 2.69 2.50 | 0.00 0.00 0.00 | 0.00 0.00 | -1.41 -1.41", "O12 | -0.87 0.06 -3.00 | -0.05 0.00 -0.01 | 0.00 0.00 | -1.41 -1.41", "Hf1 | 0.66 1.19 -3.98 | 0.04 -0.05 0.07 | 0.00 0.00 | 2.77 2.77", "O13 | 1.95 2.98 -1.03 | 0.04 0.12 -0.01 | 0.07 0.00 | -1.33 -1.36", "O14 | 1.85 -0.37 -4.57 | 0.01 -0.01 -0.08 | 0.06 0.00 | -1.34 -1.36", "Hf2 | 3.28 1.63 -1.76 | -0.14 -0.06 -0.01 | 0.00 0.00 | 2.75 2.76", "O15 | 4.30 2.63 -0.13 | -0.02 -0.02 0.01 | 0.00 0.00 | -1.41 -1.41", "O16 | 4.76 2.72 -2.74 | -0.03 -0.02 0.00 | 0.00 0.00 | -1.40 -1.41"]}, "curves_in_HSE06": {"columns": "x | Q in u½Å | the cell's energy in eV above its own minimum, of Lu_Hf–Zr_Hf(0) | of Lu_Hf–Zr_Hf(-1). Brackets mark a point that the curve leaves out, as one charge's electrons are changing their state there or before it, and a dash one that wasn't obtained.", "points": ["-1.77 | -5.56 | 2.601 | 6.665", "-1.30 | -4.11 | 1.402 | 4.703", "-0.86 | -2.72 | 0.606 | 3.135", "-0.45 | -1.41 | 0.158 | 1.925", "0.00 | 0.00 | 0.000 | 0.942", "0.25 | 0.79 | 0.046 | 0.538", "0.50 | 1.58 | 0.166 | 0.243", "0.75 | 2.36 | (0.303) | 0.062", "1.00 | 3.15 | (0.357) | 0.000", "1.38 | 4.34 | (0.509) | 0.148", "1.76 | 5.54 | (0.950) | 0.611", "2.14 | 6.73 | (1.723) | 1.413", "2.52 | 7.95 | (2.893) | 2.615"]}, "host_crystal": {"primitive_cell_Å": ["5.1136 0.0000 -0.0068", "0.0000 5.1816 0.0000", "-0.8647 0.0000 5.2237"], "supercell_matrix": [[-1, 2, -1], [1, 2, 1], [2, -1, -1]], "nearest_image_Å": 12.4, "means_over_directions_in_r²SCAN": {"optical_permittivity": 4.55, "static_permittivity": 17.6, "mean_longitudinal_optical_phonon_meV": 83}, "masses_of_one_band_and_valley_in_HSE06": {"electron": {"density_of_states": 1.6, "harmonic_mean": 1.3}, "hole": {"density_of_states": 3.1, "harmonic_mean": 2.7}}}, "notes_on_the_results": {"notes_with_values_in_HSE06_unless_they_name_another_method": ["In r²SCAN a carrier spread over the cell on relaxing, so there are no values.", "With no defect, this host traps two holes in HSE06 as an O–O bond, and this level is little deeper than that, if at all. "]}, "run_times": ["HSE06 relaxation and search for lower electronic states in our DFT code, 3 runs (144 atoms): 30 to 58 s each on one H100.", "HSE06 in our DFT code: both charges' relaxations, the points of both curves, and the searches for lower electronic states (144 atoms): 262 s on one H100.", "HSE06 relaxation of the perfect supercell, and band edges in the primitive cell, in our DFT code (144 atoms): 19 s on one H200.", "HSE06 electron–phonon couplings with the band edges in our DFT code (144 atoms): 125 s on one H100.", "DD-r²SCAN in our DFT code: both charges' relaxations, the points of both curves, and the searches for lower electronic states (144 atoms): 317 s on one H100.", "DD-r²SCAN relaxation of the perfect supercell, and band edges in the primitive cell, in our DFT code (144 atoms): 17 s on one H200.", "HISS in our DFT code: both charges' relaxations, the points of both curves, and the searches for lower electronic states (144 atoms): 321 s on one H100.", "HISS relaxation of the perfect supercell, and band edges in the primitive cell, in our DFT code (144 atoms): 49 s on one H200.", "r²SCAN in our DFT code: both charges' relaxations, the points of both curves, and the searches for lower electronic states (144 atoms): 1,089 s on 32 vCPUs (Intel Xeon 6975P-C).", "r²SCAN relaxation of the perfect supercell, and band edges in the primitive cell, in our DFT code (144 atoms): 20 s on 32 vCPUs (AMD EPYC)."]}